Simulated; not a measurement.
{"formula": "Ti2Rh2SbAs", "space_group": "Pm", "property": "point defect", "of": {"defect": "As vacancy", "site": ["As", "1b", 0.6196, 0.5, 0.3692]}, "method": {"name": "r²SCAN supercell at one k-point, searched from several starting structures in PBEsol, corrected for its size, and set against HSE06's band edges", "program": "VASP 6.6.1, with our DFT code for the band edges and the permittivity, and pydefect 0.10.1 for the correction"}, "caution": "Some of these results are doubtful; see the notes after them.", "structure": {"cell": {"a": 10.365, "b": 4.228, "c": 10.377, "beta": 109.5}, "sites": [["Ti", "1a", 0, 0, 0], ["Ti", "1a", 0.242, 0, 0.7521], ["Ti", "1a", 0.4932, 0, 0.4865], ["Ti", "1a", 0.7484, 0, 0.2462], ["Ti", "1b", 0.1203, 0.5, 0.363], ["Ti", "1b", 0.3678, 0.5, 0.1224], ["Ti", "1b", 0.6268, 0.5, 0.8768], ["Ti", "1b", 0.8684, 0.5, 0.6208], ["Rh", "1a", 0.2417, 0, 0.9986], ["Rh", "1a", 0.4967, 0, 0.7472], ["Rh", "1a", 0.7386, 0, 0.4892], ["Rh", "1a", 0.9984, 0, 0.2416], ["Rh", "1b", 0.1186, 0.5, 0.6287], ["Rh", "1b", 0.3684, 0.5, 0.3623], ["Rh", "1b", 0.6286, 0.5, 0.1279], ["Rh", "1b", 0.8779, 0.5, 0.8781], ["Sb", "1a", 0.4963, 0, 0.9988], ["Sb", "1a", 0.7474, 0, 0.7461], ["Sb", "1a", 0.9955, 0, 0.4949], ["Sb", "1b", 0.3691, 0.5, 0.6189], ["As", "1a", 0.2455, 0, 0.2447], ["As", "1b", 0.1212, 0.5, 0.8745], ["As", "1b", 0.6196, 0.5, 0.3692], ["As", "1b", 0.8733, 0.5, 0.1222]], "relaxed_in": "r²SCAN", "starting_structure": "a calculated one from the Open Quantum Materials Database"}, "values": {"host_band_gap_eV": 1.5, "stable_charges": [1, 0, -1, -2, -3], "further_charges_may_be_stable": true, "transition_levels": [{"charges": "+1/0", "above_valence_band_eV": 0.58, "below_conduction_band_eV": 0.92}, {"charges": "0/-1", "above_valence_band_eV": 0.71, "below_conduction_band_eV": 0.79}, {"charges": "-1/-2", "above_valence_band_eV": 0.96, "below_conduction_band_eV": 0.54}, {"charges": "-2/-3", "above_valence_band_eV": 1.21, "below_conduction_band_eV": 0.28}], "formation_energy_with_fermi_level_at_valence_band_top_eV": {"+1": 2.96, "0": 3.54, "-1": 4.24, "-2": 5.2, "-3": 6.41}, "formation_energy_with_fermi_level_in_mid_gap_eV": 3.5, "growth_for_these_energies": {"favours_the_defect": "most", "chemical_potentials_from_elements_at_0_K_eV": {"As": -1.36}, "in_equilibrium_with": ["the phases into which the crystal would decompose, in its place", "solid TiRhAs from OQMD", "solid Ti₃As₂ (structure by analogy)", "solid Ti₉Rh₁₁ from our own calculations"]}, "opposite_growth": {"chemical_potentials_from_elements_at_0_K_eV": {"As": -0.51}, "in_equilibrium_with": ["the phases into which the crystal would decompose, in its place", "solid TiRhAs from OQMD", "solid TiRhSb (structure by analogy)", "solid TiAs from the Materials Project", "solid RhSb₂ from the Materials Project"], "adds_to_formation_energy_eV": 0.85}, "unpaired_electrons": {"+1": 0, "0": 1, "-1": 2, "-2": 3, "-3": null}, "capture_of_a_carrier": {"charge_before": 0, "captures": "electron", "zero_phonon_line_eV": 0.79, "relaxation_energy_eV": 0.13, "mean_phonon_energy_meV": 22, "huang_rhys_factor": 5.9, "classical_barrier_to_nonradiative_capture_eV": 0.81, "emission_peak_if_radiative_eV": 0.66, "emission_width_at_300_K_eV": 0.2}}, "ground_state": {"method": "r²SCAN", "program": "our DFT code", "energy_above_hull_meV_per_atom": 18, "magnetic_order": "none"}, "notes_on_the_results": {"notes": ["Charges from +3 to −3 were calculated, in a supercell of 72 atoms whose images lie 10.4 Å apart. There, at one mean-value k-point, away from Γ, VASP relaxed 19 defect structures with PBEsol, and then, with r²SCAN, the best at each charge that the defect held. A relaxation stops, often at its first step in the second functional, once it is predicted to gain under 4 meV more in the first or 8 meV in the second, and that gain is counted. One that runs out of steps may have up to 50 meV left. The size correction (after Kumagai and Oba) uses a static permittivity of 25 to 26 by axis. Of three sites it is on the one that is lowest at a charge of +1, by 0.09 and 0.11 eV in PBEsol. Its other charges were started only there, and on another site its levels may differ. Of the four sites that As has, only three were calculated.", "Aligned by the mean electrostatic potential, HSE06's valence-band top lies 0.22 eV below r²SCAN's, and its conduction-band bottom 0.33 eV above r²SCAN's, whose gap is 0.95 eV with the supercell's settings. These values leave out spin–orbit coupling, which narrows the ground state's gap by 0.04 eV. Unless it is said below, a deep level stays put while those edges move, so its depth changes by that edge's shift.", "At a charge of +1, its 4 nearest Rh (at first 2.54 to 2.58 Å away) move about 0.05 Å inwards, and its 6 nearest Ti (at first 2.96 to 3.00 Å away) move about 0.1 Å outwards. At a charge of 0, with one unpaired electron and 73% of the atoms' spin on three Ti, its 4 nearest Rh (at first 2.54 to 2.58 Å away) move by under 0.05 Å on average, and its 6 nearest Ti (at first 2.96 to 3.00 Å away) move about 0.05 Å outwards. At a charge of −1, with two unpaired electrons and 68% of the atoms' spin on four Ti, its 4 nearest Rh (at first 2.54 to 2.58 Å away) move by under 0.05 Å on average, and its 6 nearest Ti (at first 2.96 to 3.00 Å away) move by under 0.05 Å on average. At a charge of −2, with three unpaired electrons and 85% of the atoms' spin on six Ti, its 4 nearest Rh (at first 2.54 to 2.58 Å away) move about 0.05 Å outwards, and its 6 nearest Ti (at first 2.96 to 3.00 Å away) move by under 0.05 Å on average. At a charge of −3, with two unpaired electrons and 83% of the atoms' spin on six Ti, its 4 nearest Rh (at first 2.54 to 2.58 Å away) move about 0.05 Å outwards, and its 6 nearest Ti (at first 2.96 to 3.00 Å away) move about 0.05 Å inwards.", "These energies put the crystal 18 meV per atom above its competing phases of other formulas, which is within the functional's error, so it is taken as level with them, which narrows the chemical potentials' range or fixes them.", "At a charge of 0 the defect can capture an electron from the conduction-band bottom, which frees 0.79 eV. The atoms then move, by 1.7 amu^½ Å in mass-weighted distance, and give 0.13 eV to phonons, so the emission peaks at 0.66 eV. Of that relaxation, 0.03 eV is the correction for the cell's size, mostly for the ions' polarisation beyond it. The motion and its forces are only those within the cell. By the forces that set off that motion, the phonons' mean energy is 22 meV, and so the Huang–Rhys factor is 5.9. That makes the band 0.13 eV wide at half its height in the cold, and 0.20 eV at 300 K. The two states' parabolas cross 0.81 eV up, which is the classical barrier to capture without light. Any error in HSE06's gap passes into these energies. Stiff modes rule the phonons' mean energy, so the Huang–Rhys factor is a lower bound. In our tests in GaN, this method's emission peaks were 0.15 to 0.9 eV too low.", "The spin isn't settled, since with no unpaired electrons the charge of −3 lies only about 0.05 eV higher than with two. That near the conduction-band bottom, and at so high a charge, (−2/−3) may not lie in the gap at all, given the error of the correction for the cell's size.", "A separate search, for the crystal's doping limits, found this defect lower, with a formation energy at the valence-band top of 5.05 eV at a charge of −2, 6.21 eV at −3 and 7.49 eV at −4, though perhaps on another site. So a stable charge or a level may be missing or wrong here.", "The level (−2/−3) lies inside r²SCAN's own conduction band, and would leave the gap if it moved with that edge to HSE06's. The charge 0 is stable by only 0.06 eV, which is within this method's error, so it may not be stable at all. Each charge's spin was chosen at a k-point that splits degenerate levels, and in PBEsol unless another came close there, so a higher one may be the true one.", "The remaining notes are on the crystal's structure and ground state.", "Without spin–orbit coupling, a narrow gap in r²SCAN of a compound of Sb, Te, Hg or Tl can be too wide as well as too narrow."], "on_the_method": {"known_error": "This sort of defect wasn't checked systematically, but donors' levels deeper than 0.1 eV were 0.4 eV from measured ones on average, and anion vacancies' 0.6 eV; formation energies were 0.5 eV off for Schottky and Frenkel pairs, nearly all in halides, and a like calculation of neutral oxygen vacancies was 0.8 eV off."}}, "run_times": {"this_property": ["Our DFT code, r²SCAN single point (24 atoms, 24 k-points): 48 s on 4 vCPUs (Intel Xeon).", "Our DFT code, HSE06 single point with band energies (24 atoms, 48 k-points, bands at 3 k-points): 10 min on 32 vCPUs (Intel Xeon).", "Our DFT code, r²SCAN single point with band energies (24 atoms, 48 k-points, bands at 4 k-points): 10 s on 16 vCPUs (AMD EPYC).", "Our DFT code, r²SCAN DFPT Γ-point phonons, permittivity and Born charges with their ground state (24 atoms, 60 k-points, further k-points of its own for the field's response): 14 min on 16 vCPUs (Intel Xeon).", "pydefect, finite-size charge corrections, 24 runs: 2 to 3 s each on 4 vCPUs, summing to 56 s.", "Its runs, timed or not, include those on the perfect crystal, and any on an element, but not those behind its hull of competing phases."]}}